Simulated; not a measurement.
{"formula": "LiCaAlSi2", "space_group": "I-4m2", "property": "orbital make-up of the electronic states", "method": {"name": "r²SCAN, with Löwdin's projections of the states", "program": "our DFT code", "known_error": "In our tests on 61 crystals, our DFT code and VASP agreed within 0.05 eV on a centre and 1 point on a share nine times in ten, but another choice of orbitals often changes a share by 10 to 60% of itself, and typically moves a centre by 0.1 eV, or by 0.3 for an early metal's d and 0.7 for a metal's p."}, "notes": ["Our DFT code projects the states on free atoms' orbitals, made orthogonal by Löwdin's method, and our own script averages over energy, so counts and shares are approximate.", "A shell's centre is the mean energy of the middle 80% of its filled states, over all its element's atoms, and its marks are the means around their 10% and 90% points. Its count includes its share of the bonds, so a formally empty shell has one too.", "Energies are from the Fermi level, and states are counted down to −17 eV. A shell may have gaps between its marks, so its centre is a mean and needn't be a level. Weight in a distant band can pull a mark far out, and the centre too.", "Densities of states are of both spins, and are converged to about 5%, except beside narrow peaks and in dips. Those at the Fermi level are averaged over about 0.1 eV, so beside a steep edge they take in its tail.", "The rest of the states lies in shells that aren't named, such as most elements' outer s, or in no orbital, as between the atoms. Most metals' empty p shells aren't projected on, so their neighbours' counts and shares take in part of that weight.", "The empty d shell of Ca is projected on for the shares, and not for the counts.", "The d shell of Ca is wide enough to take in part of the neighbours' states, so its weight at the Fermi level can be too high."], "structure": {"cell": {"a": 4.192, "c": 10.567}, "sites": [["Li", "2a", 0, 0, 0], ["Ca", "2c", 0, 0.5, 0.25], ["Al", "2b", 0, 0, 0.5], ["Si", "4f", 0, 0.5, 0.6383]], "relaxed_in": "r²SCAN", "starting_structure": "a calculated one from the Alexandria database"}, "values": {"filled_shells": {"Al 3p": {"electrons_per_atom": 2.3, "centre_eV": -4.27, "lower_mark_eV": -9.0, "upper_mark_eV": -1.4}, "Si 3p": {"electrons_per_atom": 3.5, "centre_eV": -3.19, "lower_mark_eV": -6.6, "upper_mark_eV": -1.1}}, "states_at_the_fermi_level_per_eV_per_atom": 0.23, "mean_states_per_eV_per_atom_in_ranges_from_the_fermi_level": {"−1.5 to 0 eV": 0.22, "−0.3 to 0 eV": 0.2, "0 to 0.3 eV": 0.32, "0 to 1.5 eV": 0.34}, "shares_at_the_fermi_level_percent": {"Si 3p": 32, "Ca 3d": 21, "Al 3p": 17, "the rest": 30}, "states_at_the_fermi_level_per_eV_per_atom_of_its_element": {"Ca 3d": 0.24, "Al 3p": 0.19, "Si 3p": 0.18}}, "ground_state": {"method": "r²SCAN", "program": "our DFT code", "energy_above_hull_meV_per_atom": 0, "magnetic_order": "none"}, "notes_on_the_results": {"notes": ["Within 1.5 eV of the Fermi level the density of states, per eV and atom and averaged over about 0.1 eV, is highest (0.49) at the upper end of that range. Within 1.5 eV of the Fermi level it is lowest (0.18) at −0.50 eV."]}, "run_times": {"this_property": ["Our DFT code, r²SCAN single point with density of states, 2 runs (5 atoms, 9×9×9 k-mesh, 17×17×17 k-mesh for the density of states): 16 s each on 4 vCPUs (AMD EPYC).", "Of these, the runs added for the analysis of the shells (methods run: r²SCAN) used 64 vCPU-seconds.", "Of these, the runs added for the analysis of the Fermi level (methods run: r²SCAN) used 64 vCPU-seconds.", "A calculation may also rest on runs that weren't added for it."]}}